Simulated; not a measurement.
{"formula": "CaO", "space_group": "Pm-3m", "property": "Seebeck coefficient against doping and temperature", "of": {"carriers": "electrons"}, "method": {"name": "Boltzmann equation at a constant relaxation time, on HSE06's bands with spin–orbit coupling, as our own script fitted them to its levels and r²SCAN's", "program": "The DFT code and BoltzTraP2 26.3.1", "known_error": "In our only tests with gaps over 1 eV in r²SCAN, on three oxides and TiCoSb, whose gaps reach 2.2 eV, it fell short of all 14 measured coefficients, typically by a third."}, "notes": ["BoltzTraP2 interpolated the bands from 202 k-points that symmetry leaves distinct, and misses further points near the edges by about 2 meV.", "Each mass is that of one parabolic band with as many electrons and the same conductivity or Seebeck coefficient.", "While one sign of carrier conducts, the coefficient depends on how the relaxation time changes with energy, and not on its length. The second set of values has scattering in proportion to the density of states, which in doped crystals missed measurements by more, nearly always falling short, and sometimes had the wrong sign.", "The highest power factor is sought among the dopings of 10¹⁷ to 10²¹ per cm³ that give the coefficient the carriers' own sign, and leave the Fermi level within 0.5 eV of the gap.", "Doping only moves the Fermi level in the static crystal's bands, which is crude at 10²¹ per cm³. Phonon drag and polarons are left out, and whether the crystal can be so doped or so heated isn't calculated.", "The remaining notes are on the crystal's structure and ground state.", "The gap in r²SCAN is typically 20 to 30% too narrow, by our tests."], "values": {"net_doping_per_cm3": [1e+18, 1e+19, 1e+20, 1e+21], "seebeck_coefficient_microvolt_per_K": {"300 K": [-522, -326, -145, -40], "600 K": [-614, -417, -226, -77], "900 K": [-669, -471, -277, -110]}, "seebeck_coefficient_with_scattering_by_density_of_states_microvolt_per_K": {"300 K": [-474, -279, -107, -24], "600 K": [-565, -368, -180, -49], "900 K": [-619, -421, -228, -72]}, "conductivity_over_relaxation_time_1e18_per_ohm_m_s": {"300 K": [0.043, 0.43, 4.1, 38], "600 K": [0.041, 0.41, 4.0, 38], "900 K": [0.039, 0.39, 3.9, 37]}, "fermi_level_above_the_conduction_band_bottom_eV": {"300 K": [-0.09, -0.03, 0.05, 0.27], "600 K": [-0.24, -0.12, 0.01, 0.26], "900 K": [-0.41, -0.23, -0.04, 0.25]}, "conductivity_mass_in_electron_masses": {"300 K": [0.66, 0.66, 0.68, 0.74], "600 K": [0.69, 0.69, 0.7, 0.75], "900 K": [0.72, 0.72, 0.72, 0.76]}, "seebeck_mass_in_electron_masses": {"300 K": [1.2, 1.2, 1.2, 1.3], "600 K": [1.3, 1.3, 1.3, 1.3], "900 K": [1.3, 1.3, 1.3, 1.3]}, "highest_power_factor_over_relaxation_time_1e10_W_per_m_K2_s": {"300 K": 8.7, "600 K": 25, "900 K": 46}, "doping_at_that_power_factor_per_cm3": {"300 K": 1e+20, "600 K": 4e+20, "900 K": 7e+20}, "seebeck_coefficient_at_that_power_factor_microvolt_per_K": {"300 K": -137, "600 K": -125, "900 K": -134}, "gap_of_these_bands_eV": 4.48}, "structure": {"cell": {"a": 2.903}, "sites": [["Ca", "1a", 0, 0, 0], ["O", "1b", 0.5, 0.5, 0.5]], "relaxed_in": "r²SCAN", "starting_structure": "a calculated one from the Materials Cloud three-dimensional crystals database, as copied in the data set Massive Atomic Diversity"}, "ground_state": {"method": "r²SCAN", "program": "dft", "energy_above_hull_meV_per_atom": 477, "magnetic_order": "none"}, "notes_on_the_results": {"notes": ["The bands are r²SCAN's, corrected by a fit to HSE06's own levels at 68 k-points. Near the edges the fit misses a point that is left out of it by about 1 meV, on average.", "The bands have a gap of 4.48 eV, against a gap of 3.28 eV in r²SCAN with spin–orbit coupling.", "Within 0.3 eV of their bottom, the conduction bands have minima at Γ (one valley, shared by 2 bands).", "The remaining notes are on the crystal's structure and ground state.", "The crystal lies 477 meV per atom above another structure of this formula, a measured one (COD 9006712) in space group Fm-3m."]}, "run_times": {"this_property": ["r²SCAN+SOC single point with band energies, 5 runs (2 atoms, 500 k-points): from 3 s (bands at 70 k-points) to 4 s (bands at 73 k-points) on 4 vCPUs (AMD EPYC), summing to 17 s.", "Gaussian-process model of a hybrid's correction to the bands, 3 runs: 1 to 2 s each on 4 vCPUs (Intel Xeon), summing to 4 s.", "HSE06+SOC single point with band energies, 2 runs (2 atoms, 7×7×7 k-mesh, light settings): 7 s (bands at 28 k-points) and 7 s (bands at 20 k-points) on 16 vCPUs (AMD EPYC).", "BoltzTraP2, band interpolation and Boltzmann transport (2 atoms, 5 bands, 202 irreducible k-points): 10 s on 4 vCPUs (Intel Xeon).", "BoltzTraP2, band interpolation and search for valleys (2 atoms, 5 bands, 202 irreducible k-points): 6 s on 4 vCPUs (Intel Xeon).", "Together these used 6.2 vCPU-minutes."]}}